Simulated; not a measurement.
{"formula": "Ca2Fe2Co3C4", "space_group": "Fmmm", "property": "electric field gradients and quadrupole couplings", "method": {"name": "r²SCAN", "program": "dft", "known_error": "In our tests on 74 crystals, none a known magnet or with a U, 83 quadrupole couplings lay typically 10% from the measured ones, but small ones can be far off, and in four salts with nearly degenerate d orbitals Fe's Mössbauer splittings were mostly 1.6 to 3 times too large."}, "notes": ["The gradients are for atoms at rest. Vzz is the tensor's principal value of largest size. A coupling is the size of eQVzz/h, for the isotope's tabulated quadrupole moment Q (Stone, IAEA, INDC(NDS)-0833, 2021). A site's number counts its element's sites in the structure's order.", "The gradients are those of the magnetic state, whose order, uneven filling of the orbitals or slight distortion can give a site a gradient or an asymmetry that the structure's symmetry forbids. Where it makes a site's atoms differ, the largest is given. An NQR line leaves out the hyperfine field of that order, which would split it.", "The remaining notes are on the crystal's structure and ground state.", "r²SCAN puts the magnetic metals Cr, Fe and Co too low in energy beside many of their compounds, so one that has been made can seem unstable, most of all where that element is among its competing phases.", "r²SCAN can give a metal moments that are too large, or that the real one lacks, and can choose the wrong order."], "caution": "Some of these results are doubtful; see the notes after them.", "structure": {"cell": {"a": 4.913, "b": 9.464, "c": 9.987}, "sites": [["Ca", "8i", 0, 0, 0.35], ["Fe", "8f", 0.25, 0.25, 0.25], ["Co", "4a", 0, 0, 0], ["Co", "8e", 0.25, 0.25, 0], ["C", "16m", 0, 0.1605, 0.1321]], "relaxed_in": "r²SCAN", "starting_structure": "a calculated one, made by putting other elements into a structure from the Materials Project or the Crystallography Open Database and relaxing it with the learned potential PET-OMat"}, "values": {"sites": {"Ca": {"Vzz_1e21_V_per_m2": -2.76, "asymmetry": 0.55, "isotope": "43Ca", "quadrupole_coupling_size_MHz": 2.73, "highest_NQR_line_MHz": 0.566}, "Fe": {"Vzz_1e21_V_per_m2": -0.75, "asymmetry": 0.31}, "Co1": {"Vzz_1e21_V_per_m2": 3.14, "asymmetry": 0.59, "Vzz_axis": "along b", "isotope": "59Co", "quadrupole_coupling_size_MHz": 31.8, "highest_NQR_line_MHz": 6.57}, "Co2": {"Vzz_1e21_V_per_m2": 3.48, "asymmetry": 0.25, "Vzz_axis": "at 46° to its shortest bond (to C)", "isotope": "59Co", "quadrupole_coupling_size_MHz": 35.4, "highest_NQR_line_MHz": 7.54}, "C": {"Vzz_1e21_V_per_m2": 1.19, "asymmetry": 0.48}}}, "ground_state": {"method": "r²SCAN", "program": "dft", "energy_above_hull_meV_per_atom": 214, "magnetic_order": "ferrimagnetic"}, "notes_on_the_results": {"notes": ["By Löwdin's projections, Co1's d orbitals hold 7.81 electrons, and dxy + dx²−y² − (dxz + dyz)/2 − dz² is +0.33, with z along the axis of Vzz; Co2's d orbitals hold 7.84 electrons, and dxy + dx²−y² − (dxz + dyz)/2 − dz² is +0.20, with z along the axis of Vzz. These counts move charge from anions to cations, so they compare only between sites with like neighbours, and to about 0.03 electron. A positive imbalance makes Vzz more positive, but uneven p orbitals, which aren't counted, often outweigh it.", "At Ca, Fe and C, a coarser mesh of k-points may change the gradient by up to a quarter, or by 0.04 × 10²¹ V/m² where it is small."]}, "run_times": {"this_property": ["r²SCAN single point with electric field gradients, 2 runs (11 atoms, spin-polarised): 47 s (720 k-points) and 78 s (1,920 k-points) on 16 vCPUs (AMD EPYC).", "r²SCAN single point (11 atoms, 720 k-points, spin-polarised): 41 s on 16 vCPUs (AMD EPYC).", "Together these used 44 vCPU-minutes."]}}